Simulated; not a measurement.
{"formula": "UPt", "space_group": "Cmcm", "property": "plasma frequency and Fermi velocity", "method": {"name": "r²SCAN", "program": "The DFT code and BoltzTraP2 26.3.1", "known_error": "In our tests on 28 metals, its plasma frequencies missed the measured ones by 13% in the median and were mostly too high, most of all in the magnets Fe and FeSn, at 1.7 and 2.6 times the measured."}, "notes": ["BoltzTraP2 interpolated the bands from 2410 irreducible k-points. The sums over the Fermi surface are at 300 K, without spin–orbit coupling. The plasma frequency is Drude's, unscreened. All electrons are taken to have one mean free path λ, which isn't calculated. Correlations that make electrons heavier are left out.", "In reality an actinide's 5f bands are much changed by spin–orbit coupling and by correlation, which are left out, so these figures are only a rough guide wherever those bands reach the Fermi level.", "These are the figures of the magnetic order that is given, and can change much with that order.", "The remaining notes are on the crystal's structure and ground state.", "A partly filled 5f shell has several states in r²SCAN, and a calculation can end in one that is up to 0.1 eV per atom above the lowest, with another gap and another ranking of the magnetic orders. In our tests, r²SCAN's volumes for metals with moments on uranium ran from 4% too small to 7% too large. An order of the 5f electrons can distort a crystal far more here than it really does: in our tests it strained a cubic one by 3.5%.", "DFT can miss strong correlation in the 5f bands of uranium, so the real states at the Fermi level may be quite different.", "r²SCAN can give a metal moments that are too large, or that the real one lacks, and can choose the wrong order."], "caution": "The crystal's structure or ground state is in some doubt; see the notes after the results.", "structure": {"cell": {"a": 3.941, "b": 10.724, "c": 4.334}, "sites": [["U", "4c", 0, 0.1339, 0.25], ["Pt", "4c", 0, 0.4037, 0.25]], "relaxed_in": "r²SCAN", "starting_structure": "a calculated one from the Materials Project"}, "values": {"plasma_frequency_eV": 3.24, "rms_fermi_velocity_1e5_m_per_s": 2.91, "resistivity_times_mean_free_path_1e-16_ohm_m2": 15.1, "lowest_plasma_frequency_eV": 2.38, "highest_plasma_frequency_eV": 3.9, "resistivity_times_mean_free_path_along_best_axis_1e-16_ohm_m2": 10.7, "resistivity_times_mean_free_path_along_worst_axis_1e-16_ohm_m2": 24.0}, "ground_state": {"method": "r²SCAN", "program": "dft", "energy_above_hull_meV_per_atom": 0, "magnetic_order": "antiferromagnetic"}, "notes_on_the_results": {"notes": ["The plasma frequency is 3.90 eV along c, 3.27 along a and 2.38 along b, with a root mean square of 3.24. On their own k-mesh, these sums have 1.09 states per eV and atom at the Fermi level.", "The resistivity times λ is 10.7 × 10⁻¹⁶ Ω m² along c, 15.7 along a and 24.0 along b, with a harmonic mean of 15.1.", "The remaining notes are on the crystal's structure and ground state.", "The crystal's relaxation began in space group P2_1 with 16 atoms in the primitive cell, and ended within 0.03 Å of the higher symmetry of space group Cmcm.", "The ground state's moments on uranium are the spins alone, without the orbital moments that spin–orbit coupling brings. The real moments on uranium, and their order, may be quite different, and in many such metals they vanish."]}, "run_times": {"this_property": ["r²SCAN single point with band energies, 12 runs (8 atoms, 528 k-points, spin-polarised): from 25 s (bands at 320 k-points) to 74 s (bands at 422 k-points) on 16 vCPUs, summing to 8.0 min.", "BoltzTraP2, band interpolation and Boltzmann transport, 4 runs (8 atoms, 24 bands): from 5 s (132 irreducible k-points) to 41 s (2,410 irreducible k-points) on 4 vCPUs (AMD EPYC), summing to 64 s.", "Together these used 2.2 vCPU-hours."]}}